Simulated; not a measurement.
{"formula": "KDy(C2O4)(SO4)·H2O", "space_group": "P2_1/c", "property": "band gap under pressure", "method": {"name": "r²SCAN+rVV10, from cells of slightly less and more volume with the shape and atoms relaxed, at 0 K", "program": "our DFT code", "known_error": "In our tests of r²SCAN on nine mostly stiff crystals without moments, the gap's dE/d ln V was on average 1.0 eV from the measured one and its dE/dP 7 meV per GPa, though a soft crystal's error per GPa can be many times that; none of those tests used our PAW files with 4f in the core."}, "notes": ["With 4f held in the core, the band edges are those of the other electrons, and the real crystal may have a 4f level between them.", "The remaining notes are on the crystal's structure and ground state.", "Dy is calculated as trivalent, with its 4f electrons held in the core, so their moment and levels are left out. Its PAW file is pslibrary's, regenerated with an added f projector that was set by agreement with VASP.", "The gap in r²SCAN+rVV10 is usually too narrow, but the 4f levels that are left out, above all Pr's and Tb's, can really lie inside a wide gap, and make the real one narrower still."], "caution": "Some of these results are doubtful; see the notes after them.", "structure": {"cell": {"a": 6.498, "b": 8.448, "c": 14.425, "beta": 112.99}, "sites": [["K", "4e", 0.0374, 0.1515, 0.3026], ["Dy", "4e", 0.3304, 0.244, 0.5858], ["H", "4e", 0.0344, 0.0368, 0.9213], ["H", "4e", 0.2695, 0.0334, 0.9172], ["C", "4e", 0.3659, 0.5332, 0.733], ["C", "4e", 0.4113, 0.0376, 0.7791], ["S", "4e", 0.2636, 0.6656, 0.0274], ["O", "4e", 0.0531, 0.7427, 0.961], ["O", "4e", 0.1766, 0.0931, 0.945], ["O", "4e", 0.2168, 0.052, 0.1707], ["O", "4e", 0.2466, 0.0068, 0.5034], ["O", "4e", 0.2625, 0.1278, 0.723], ["O", "4e", 0.3024, 0.6891, 0.1336], ["O", "4e", 0.3482, 0.6088, 0.804], ["O", "4e", 0.3942, 0.554, 0.3449], ["O", "4e", 0.4502, 0.7365, 1.0073]], "relaxed_in": "r²SCAN+rVV10", "starting_structure": "a calculated one from the Materials Project"}, "values": {"gap_slope_with_pressure_meV_per_GPa": 13.5, "gap_slope_with_log_volume_eV": -0.75, "least_direct_gap_slope_with_log_volume_eV": -0.75, "hydrostatic_bulk_modulus_GPa": 56.0}, "ground_state": {"method": "r²SCAN+rVV10", "program": "our DFT code", "energy_above_hull_meV_per_atom": 14, "band_gap_eV": 3.75, "magnetic_order_without_4f_moments": "none"}, "notes_on_the_results": {"notes": ["With 2% less and more volume (steps of 0.02 in ln V), and the shape and atoms relaxed, the pressure changes by +1.18 and −1.06 GPa, which is a bulk modulus of 56.0 GPa. Each 1% of volume changes a by 0.21%, b by 0.29% and c by 0.46%, and the angles too.", "The r²SCAN+rVV10 gap changes by +15 meV when squeezed and by −15 meV when stretched, so dE/d ln V is −0.75 eV and dE/dP is 13.5 meV per GPa.", "The gap stays direct, so the least direct gap has nearly the same slope.", "A slope of under 1 eV in the volume is within the method's error, so even its sign is unsure."]}, "run_times": {"this_property": ["Our DFT code, r²SCAN+rVV10 relaxation in a fixed cell, 9 runs (64 atoms, 60 k-points): from 34 s (3 steps) to 3.8 min (7 steps) on 16 vCPUs, summing to 14 min.", "Our DFT code, r²SCAN+rVV10 single point with band energies, 3 runs (64 atoms, 18 k-points, bands at 36 k-points): 31 to 43 s each on 16 vCPUs (Intel Xeon), summing to 1.8 min.", "Together these used 4.3 vCPU-hours."]}}